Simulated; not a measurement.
{"formula": "HfCo2Si2", "space_group": "I4/mmm", "property": "surface energy and work function", "of": {"face": "(0 0 1)", "termination": "half a plane of Hf, with Si at 1.16 Å beneath it as cut"}, "method": {"name": "r²SCAN on a slab", "program": "dft", "known_error": "In our r²SCAN tests, work functions were 0.2 eV too low on average and up to 0.7 (37 faces of 16 crystals), and five elements' mean surface energies within 21% of measurement; compounds' are untested."}, "notes": ["The slab has no spin, so any moment that Co would take up at the face is left out.", "The surface stress is rough: in our test on one face of a metal, it went from 0.8 to 1.9 N/m with the mesh and the thickness.", "The cut leaves half of one plane on each side, and a face that ends in a whole plane can have very different values.", "The cut breaks 29.2 Hf–Co (3.02 Å), 29.2 Hf–Si (2.86 Å), 7.3 Hf–Hf (3.70 Å) and 7.3 Si–Si (2.33 Å) bonds per nm², for the two new faces together.", "The slab is bare and stoichiometric. A learned potential (PET-OMat) chose its cut and starting positions, from which r²SCAN relaxed it. A reconstruction may have been missed, and no other thickness was tried.", "The values leave out spin–orbit coupling."], "values": {"surface_energy_J_per_m2": 2.18, "work_function_eV": 3.7, "tensile_surface_stress_averaged_over_directions_N_per_m": 1.1, "outer_atoms_move_out_from_slab_middle_A": {"Hf": -0.51}}, "structure": {"cell": {"a": 3.7, "c": 9.545}, "sites": [["Hf", "2a", 0, 0, 0], ["Co", "4d", 0, 0.5, 0.25], ["Si", "4e", 0, 0, 0.3782]], "relaxed_in": "r²SCAN", "starting_structure": "a calculated one from the Materials Project", "slab": {"atoms": 30, "thickness_A": 14.3, "surface_cell": {"a": 3.7, "b": 7.4, "gamma": 90.0}}}, "ground_state": {"method": "r²SCAN", "program": "dft", "energy_above_hull_meV_per_atom": 0, "magnetic_order": "none"}, "notes_on_the_results": {"notes": ["Another cut of this face gives 2.39 J/m², as the mean of its two sides."]}, "run_times": {"this_property": ["The learned potential PET-OMat, first guess at the structure, which DFT may not use (5 atoms): 9 s on 4 vCPUs (AMD EPYC).", "The learned potential PET-OMat, screening and relaxations of candidate slabs, 3 runs (at most 112 atoms): from 35 s (1 face) to 97 s (13 faces) on 16 vCPUs, summing to 2.9 min.", "r²SCAN relaxation in a fixed cell, 5 runs (cell with vacuum): from 14 s (15 atoms, 100 k-points, 4 steps) to 99 s (50 atoms, 40 k-points, 5 steps) on 16 vCPUs, summing to 4.3 min.", "r²SCAN single point, 4 runs: from 27 s (5 atoms, 3,150 k-points) to 71 s (5 atoms, 3,240 k-points) on 4 vCPUs (AMD EPYC), summing to 3.0 min.", "r²SCAN single point, 6 runs: from 23 s (10 atoms, 1,710 k-points) to 99 s (50 atoms, 90 k-points, cell with vacuum) on 16 vCPUs (AMD EPYC), summing to 5.2 min.", "Together these used 3.5 vCPU-hours.", "These runs were for 5 cuts of its faces together."]}}